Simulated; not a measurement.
{"formula": "Ba12PdAu6", "space_group": "R-3", "property": "Bader charges", "method": {"name": "r²SCAN, with Bader's analysis of the density", "program": "our DFT code", "known_error": "In our tests on over 100 crystals, our DFT code's and VASP's mean charges of an element differed by 0.01 e in the median, and by about 0.3 e at most, in perchlorates, where our DFT code's match a calculation with all the electrons."}, "notes": ["A Bader charge is not an oxidation state: in a salt it's usually smaller, and in an alloy it also counts how the atoms share the space.", "Our own script averages the atoms' charges, and gives any maximum of the density on a bond between two like atoms of a non-metal or metalloid to those atoms.", "Electrons between the atoms, as in an electride, count as an atom's unless the density has a maximum there.", "The values leave out spin–orbit coupling."], "values": {"mean_charges_e": {"Ba": 1.04, "Pd": -1.76, "Au": -1.79}, "mean_basin_volumes_Å3": {"Ba": 38.0, "Pd": 47.2, "Au": 54.2}}, "structure": {"cell": {"a": 14.516, "c": 13.619}, "sites": [["Ba", "18f", 0.0264, 0.215, 0.3934], ["Ba", "18f", 0.038, 0.2008, 0.8822], ["Pd", "3a", 0, 0, 0], ["Au", "18f", 0.0449, 0.2656, 0.6461]], "relaxed_in": "r²SCAN", "starting_structure": "a calculated one from the Alexandria database"}, "ground_state": {"method": "r²SCAN", "program": "our DFT code", "energy_above_hull_meV_per_atom": 21, "magnetic_order": "none"}, "run_times": {"this_property": ["Our DFT code, r²SCAN single point with Bader charges (19 atoms, 128 k-points): 31 s on 16 vCPUs (Intel Xeon)."]}}